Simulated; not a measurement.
{"formula": "Sr2MgCuZn2", "space_group": "Ibam", "property": "plasma frequency and Fermi velocity", "method": {"name": "r²SCAN", "program": "The DFT code and BoltzTraP2 26.3.1", "known_error": "In our tests on 28 metals, its plasma frequencies missed the measured ones by 13% in the median and were mostly too high, most of all in the magnets Fe and FeSn, at 1.7 and 2.6 times the measured."}, "notes": ["BoltzTraP2 interpolated the bands from 15536 irreducible k-points. The sums over the Fermi surface are at 300 K, without spin–orbit coupling. The plasma frequency is Drude's, unscreened. All electrons are taken to have one mean free path λ, which isn't calculated. Correlations that make electrons heavier are left out."], "structure": {"cell": {"a": 7.044, "b": 14.032, "c": 6.362}, "sites": [["Sr", "8j", 0.2152, 0.3348, 0], ["Mg", "4a", 0, 0, 0.25], ["Cu", "4b", 0.5, 0, 0.25], ["Zn", "8j", 0.2224, 0.5841, 0]], "relaxed_in": "r²SCAN", "starting_structure": "a calculated one from the Alexandria database"}, "values": {"plasma_frequency_eV": 3.47, "rms_fermi_velocity_1e5_m_per_s": 4.87, "resistivity_times_mean_free_path_1e-16_ohm_m2": 21.7, "lowest_plasma_frequency_eV": 2.26, "highest_plasma_frequency_eV": 4.36, "resistivity_times_mean_free_path_along_best_axis_1e-16_ohm_m2": 14.7, "resistivity_times_mean_free_path_along_worst_axis_1e-16_ohm_m2": 41.9}, "ground_state": {"method": "r²SCAN", "program": "dft", "energy_above_hull_meV_per_atom": 62, "magnetic_order": "none"}, "notes_on_the_results": {"notes": ["The plasma frequency is 4.36 eV along a, 3.47 along c and 2.26 along b, with a root mean square of 3.47. On their own k-mesh, these sums have 0.51 states per eV and atom at the Fermi level.", "The resistivity times λ is 14.7 × 10⁻¹⁶ Ω m² along a, 21.6 along c and 41.9 along b, with a harmonic mean of 21.7."]}, "run_times": {"this_property": ["r²SCAN single point with band energies, 26 runs (12 atoms, 147 k-points): from 18 s (bands at 48 k-points) to 2.2 min (bands at 1,459 k-points) on 16 vCPUs, summing to 28 min.", "BoltzTraP2, band interpolation and Boltzmann transport, 5 runs (12 atoms, 6 bands): from 2 s (48 irreducible k-points) to 22 s (2,155 irreducible k-points) on 4 vCPUs (Intel Xeon), summing to 35 s.", "BoltzTraP2, band interpolation and Boltzmann transport, 2 runs (12 atoms, 6 bands): 99 s (5,836 irreducible k-points) and 14 min (15,536 irreducible k-points) on 32 vCPUs.", "Together these used 16 vCPU-hours."]}}